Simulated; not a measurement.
{"formula": "RbBi2", "space_group": "Fd-3m", "property": "relaxed structure and ground state", "method": {"name": "optB88-vdW", "program": "VASP 6.6.1", "in_general": "The crystal is relaxed with density functional theory in VASP, a plane-wave PAW code, using optB88-vdW, a nonlocal van der Waals functional, with spin. DFT starts from a learned potential's guess (PET-MAD or PET-OMat) where that lies near the starting structure, and from the starting structure too where the guess goes far. A few collinear magnetic orders are tried wherever a moment survives, and the relaxation keeps the starting symmetry unless such an order lowers it. All this is at 0 K, for perfectly ordered crystals, without zero-point energy, spin–orbit coupling or a Hubbard U. VASP gives the energies, forces and stresses, and our own optimiser moves the atoms and the cell, with the stress corrected for the finite cutoff."}, "values": {"volume_Å3_per_atom": 37.33, "density_g_per_cm3": 7.46, "formation_energy_eV_per_atom": -0.369, "band_gap_eV": 0.0, "magnetic_order": "none"}, "structure": {"origin_choice": 2, "cell": {"a": 9.641}, "sites": [["Rb", "8a", 0.125, 0.125, 0.125], ["Bi", "16d", 0.5, 0.5, 0.5]], "relaxed_in": "optB88-vdW", "starting_structure": "a calculated one from the Materials Project", "before_relaxation": {"space_group": "Fd-3m", "origin_choice": 2, "cell": {"a": 9.603}, "sites": [["Rb", "8a", 0.125, 0.125, 0.125], ["Bi", "16d", 0.5, 0.5, 0.5]]}}, "notes_on_the_results": {"notes": ["Relaxed RbBi₂: space group Fd-3m, 6 atoms in the primitive cell, 37.33 Å³ per atom, 7.46 g/cm³", "Neighbours: Rb has 12 Bi at 4.00 Å and 4 Rb at 4.17 Å. Bi has 6 Bi at 3.41 Å and 6 Rb at 4.00 Å.", "Formation energy: −0.369 eV per atom, from bcc Rb (space group Im-3m) and rhombohedral Bi (space group R-3m).", "The final k-mesh (8×8×8) was chosen by PBEsol single points in another DFT code, our DFT code, as the coarsest of those tried that came within 3 meV per atom and 0.03 GPa of a run with 27,000 points. A metal's energy can swing from one mesh to the next, so the next finer ones needn't come as near.", "Magnetism: no moments survive from a start with parallel spins.", "Band gap (optB88-vdW): none, so it is a metal. The density of states at the Fermi level, averaged over about 0.1 eV, is 0.44 per eV per atom. It comes from the bands on a denser k-mesh, of about 3,000 points, which leaves it uncertain by about 5%."]}, "run_times": {"this_calculation": ["The learned potential PET-OMat, finite-difference Hessian to precondition DFT's relaxation, 2 runs (6 atoms): 6 to 9 s each on 4 vCPUs (AMD EPYC).", "Our DFT code, PBEsol single point, 5 runs (6 atoms): from 7 s (7×7×7 k-mesh) to 2.7 min (30×30×30 k-mesh) on 4 vCPUs (Intel Xeon), summing to 4.1 min."]}}